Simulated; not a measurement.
{"formula": "Ba6SrZr(BO3)6", "space_group": "R-3", "property": "point defect", "of": {"defect": "Al on Zr's site"}, "method": {"name": "HSE06 supercell at one k-point, with the atoms held where r²SCAN left them after a search in PBEsol, and corrected for its size", "program": "VASP 6.6.1, with our DFT code for the band gap and the permittivities, and pydefect 0.10.1 for the correction", "known_error": "Only two deep acceptors' levels were checked, which were 0.06 and 0.13 eV deeper than measured; it binds localised holes less deeply than our study in r²SCAN, by up to 2 eV in the widest gaps."}, "notes": ["Charges from +1 to −1 were calculated, in a supercell of 64 atoms whose images lie 9.9 Å apart. There, at one mean-value k-point, away from Γ, VASP relaxed eight defect structures with PBEsol, and then, with r²SCAN, the best at each charge that the defect held. A relaxation stops, often at its first step in the second functional, once it is predicted to gain under 4 meV more in the first or 8 meV in the second, and that gain is counted. One that runs out of steps may have up to 50 meV left. The size correction (after Kumagai and Oba) uses a static permittivity of 11.6 to 12.1 by axis.", "Only the nearest neighbours are listed, so longer bonds may be left out.", "The remaining notes are on the crystal's structure and ground state.", "The gap in r²SCAN is typically 20 to 30% too narrow, by our tests."], "caution": "Some of these results are doubtful; see the notes after them.", "values": {"host_band_gap_eV": 5.88, "stable_charges": [0, -1], "further_charges_may_be_stable": true, "transition_levels": [{"charges": "0/-1", "above_valence_band_eV": 0.79, "below_conduction_band_eV": 5.09}]}, "structure": {"cell": {"a": 12.982, "c": 9.627}, "sites": [["Ba", "18f", 0.0371, 0.4678, 0.3092], ["Sr", "3a", 0, 0, 0], ["Zr", "3b", 0, 0, 0.5], ["B", "18f", 0.0596, 0.1925, 0.2433], ["O", "18f", 0.0092, 0.2575, 0.1995], ["O", "18f", 0.0377, 0.8692, 0.1605], ["O", "18f", 0.0423, 0.1517, 0.3822]], "relaxed_in": "r²SCAN", "starting_structure": "a calculated one from the Materials Cloud three-dimensional crystals database, as copied in the data set Massive Atomic Diversity"}, "ground_state": {"method": "r²SCAN", "program": "our DFT code", "energy_above_hull_meV_per_atom": 0, "magnetic_order": "none"}, "notes_on_the_results": {"notes": ["VASP then ran HSE06 on two of the defect's structures and on the perfect cell, with the atoms held. Those are the states that were stable in r²SCAN or might become so, and the hybrid hasn't tested any other charge. The valence-band top is the perfect cell's highest level, moved by r²SCAN's step from its k-point to the true top, and the gap of 5.9 eV is HSE06's by our DFT code.", "As the Fermi level rises through the gap, the defect's charge goes from 0 to −1. (0/−1) lies 0.79 eV above the valence-band top and 5.09 eV below the conduction-band bottom. No positive state was found to be stable in the gap (but no starting structure put a second hole into the first one's distortion).", "Counting from the valence-band top, the study from r²SCAN's energies, in the same gap, has (0/−1) at 1.50 eV. That study's energy at a charge of 0 isn't plain r²SCAN's, whose self-interaction tends to spread a carrier. The trapped hole's energy is taken from its orbital, as calculated in the same structure without that carrier.", "At a charge of −1, it has 6 O at 1.95 Å, where Zr had 6 O at 2.09 Å. At a charge of 0, with one unpaired electron and 90% of the atoms' spin on two O, it has 6 O at 1.92 to 1.98 Å, where Zr had 6 O at 2.09 Å.", "With self-interaction taken out, the study in r²SCAN traps a hole 1.50 eV from the valence-band top, at a charge of 0. Methods can differ by half an eV or more on such a carrier, even on one structure.", "HSE06 often makes so wide a gap too narrow, by a few tenths of an eV or, in the widest, by over 2 eV, so levels may lie further from one edge or both than is given, and one just inside the true gap may be missed."]}, "run_times": {"this_property": ["Our DFT code, r²SCAN single point (32 atoms, 3×3×3 k-mesh): 8 s on 4 vCPUs (AMD EPYC).", "Our DFT code, HSE06 single point with band energies (32 atoms, 3×3×3 k-mesh, bands at 2 k-points): 2.4 min on 16 vCPUs (AMD EPYC).", "Our DFT code, r²SCAN single point with band energies (32 atoms, 54 k-points, bands at 4 k-points): 21 s on 4 vCPUs (Intel Xeon 6975P-C).", "Our DFT code, r²SCAN DFPT Γ-point phonons, permittivity and Born charges with their ground state (32 atoms, 3×3×3 k-mesh, further k-points of its own for the field's response): 65 s on 16 vCPUs (AMD EPYC).", "pydefect, finite-size charge corrections, 14 runs: 2 to 4 s each on 4 vCPUs, summing to 34 s.", "Its runs, timed or not, include those on the perfect crystal, and the semilocal search for the defect's structures."]}}